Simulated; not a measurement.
{"material": "Im-3m Ta(110) on Fddd TiGe₂(010)", "family": "joints between two conductors", "design": {"substrate": "TiGe2", "film": "Ta", "fit": 1}, "method": "One abrupt interface between two stoichiometric slabs in vacuum, at 0 K, with the film strained to the substrate. Indices are on the axes of each space group's standard setting. Each crystal was relaxed beforehand in r²SCAN+rVV10 in VASP. The learned potential PET-MAD ranked its faces and endings, and with D3 chose the arrangement, and but for magnetic metals and some other magnets set the film's thinning and inner displacements and each slab's far face, which DFT holds as they are. r²SCAN+rVV10 in our DFT code (PAW, 480 eV, dipole correction) relaxed up to 6 Å on each side of the interface, and the same atoms of each slab alone, for up to three pairs of endings. The values are those of the pair with the highest work of separation less the cost of its two cuts, which is the potential's less what the bare slabs gain in DFT.", "check_against_measurements": {"summary": "The works were compared with published values for 30 pairs. The 6 pairs of solid elements, whose values rest on estimated surface energies, were 0.27 J/m² off (root mean square), but the 24 of a metal on a carbide, nitride or boride, mostly measured as liquid drops and then raised by 28% (the median by which the solid metals' calculated surface energies exceed their liquids' measured surface tensions), were 1.3 J/m² too high on average, and their differences hardly beat predicting none (1.15 against 1.26 J/m²). The work functions of 41 faces, nearly all of elements, were 0.31 eV off, and 0.11 eV too low on average. Works between other compounds, and the distance, are unchecked. About a fifth of the library was added after this comparison: most of its magnets, ordered alloys and semimetals, every crystal of over 24 atoms, and those with Pr, Nd or a noble gas.", "properties": {"work of separation": {"bar": "missed, with an error in a change of 1.18 J/m², against a bar of 0.45 and 1.44 for predicting no change", "least_change_taken_as_resolved": "1.45 J/m²"}, "contact potential": {"bar": "missed, with an error in a change of 0.41 eV, against a bar of 0.30 and 0.82 for predicting no change", "least_change_taken_as_resolved": "0.45 eV"}}}, "warnings": ["Nothing tests how far the two crystals would react in time, or whether this interface could be grown. Other faces, endings or oxygen contents can give very different values."], "caution": "Some of these results are doubtful; see the notes after them.", "substrate": {"formula": "TiGe2", "space_group": "Fddd", "lattice_lengths_A": [5.016, 8.589, 8.74], "face": "(010)", "cells_in_the_ending": 1, "outer_planes_before_relaxing": "Ge, Ti at 0.7 Å, Ge at 1.4 Å, Ge at 2.1 Å", "on_the_relaxed_bare_face": "each element's outermost atom lies at a depth of 0.0 Å for Ge and 0.7 Å for Ti", "bare_work_function_eV": 4.7}, "film": {"formula": "Ta", "space_group": "Im-3m", "lattice_lengths_A": [3.294, 3.294, 3.294], "face": "(110)", "cells_in_the_ending": 1, "outer_planes_before_relaxing": "Ta, Ta at 2.3 Å", "note": "The lattice lengths are the unstrained crystal's, and the bare levels the strained film's.", "bare_work_function_eV": 4.9}, "fit": "11 cells of Ta(110) on 4 of TiGe₂(010), with [1-15] along [30-1], in 87.7 Å² and 127 atoms; the film is strained by +5.0% and −1.1% in the plane and −1.7% along its normal", "values": {"work_of_separation_J_per_m2": 3.69, "shortest_distance_across_A": 2.55, "contact_potential_eV": 0.2}, "standard_errors": {}, "definitions": {"work_of_separation_J_per_m2": "The energy to part the interface into two relaxed slabs, with the film still strained.", "shortest_distance_across_A": "The shortest distance between an atom of the substrate and one of the film.", "contact_potential_eV": "The film's work function less the substrate's, on the bare faces that join."}, "search": ["the learned potential PET-MAD, with D3's dispersion, relaxed 32 placings, and has a work of separation of 4.04 J/m² for this one", "TiGe₂ ends, before relaxing and in one cell of its face, in Ge, Ti at 0.7 Å, Ge at 1.4 Å, Ge at 2.1 Å"], "other_endings": [], "bonding": "shortest distance across 2.55 Å (Ta–Ge, the film's atom first); contacts within 1.17 times their covalent radii and 0.7 Å of both atoms' shortest: Ta–Ge 27.4 per nm² at 2.55–3.26 Å, Ta–Ti 11.4 per nm² at 2.69–3.33 Å", "structure": {"cell_A": [[7.523, 4.37, 0.0], [-5.016, 8.74, 0.0], [0.0, 0.0, 35.84]], "symbols": "Ge Ti Ge Ge Ti Ge Ge Ti Ge Ge Ti Ge Ge Ti Ge Ge Ti Ge Ge Ti Ge Ge Ti Ge Ge Ti Ge Ge Ti Ge Ge Ti Ge Ge Ti Ge Ge Ti Ge Ge Ti Ge Ge Ti Ge Ge Ti Ge Ge Ti Ge Ge Ti Ge Ge Ti Ge Ge Ti Ge Ge Ti Ge Ge Ti Ge Ge Ti Ge Ge Ti Ge Ta Ta Ta Ta Ta Ta Ta Ta Ta Ta Ta Ta Ta Ta Ta Ta Ta Ta Ta Ta Ta Ta Ta Ta Ta Ta Ta Ta Ta Ta Ta Ta Ta Ta Ta Ta Ta Ta Ta Ta Ta Ta Ta Ta Ta Ta Ta Ta Ta Ta Ta Ta Ta Ta Ta", "substrate_atoms": 72, "positions_from_the_learned_potential_A": [[1.27, 6.56, 6.58], [-2.5, 4.37, 7.29], [-1.24, 6.55, 7.79], [0.0, 4.36, 8.4], [1.25, 6.55, 9.35], [-2.51, 4.37, 10.02], [-1.26, 6.56, 10.66], [-0.0, 4.37, 11.38], [1.25, 6.55, 12.12], [-2.51, 4.37, 12.85], [-1.26, 6.56, 13.55], [0.03, 4.42, 14.25], [1.33, 6.66, 15.08], [-2.44, 4.35, 15.74], [4.04, 6.23, 16.31], [0.32, 4.11, 16.94], [1.25, 6.68, 17.8], [-1.17, 5.45, 18.43], [-3.75, 6.56, 6.58], [0.01, 8.74, 7.29], [1.26, 10.92, 7.79], [2.51, 8.73, 8.4], [3.76, 10.92, 9.35], [0.0, 8.74, 10.02], [1.25, 10.92, 10.66], [2.51, 8.74, 11.38], [-3.76, 6.55, 12.12], [-0.0, 8.74, 12.85], [1.25, 10.91, 13.54], [2.52, 8.75, 14.28], [3.72, 10.89, 15.06], [-0.04, 8.78, 15.67], [-1.34, 6.68, 16.26], [3.75, 7.97, 18.04], [3.7, 10.61, 17.73], [1.12, 9.4, 18.01], [-1.24, 10.93, 6.58], [-5.01, 8.74, 7.29], [1.26, 2.18, 7.79], [-2.5, 8.73, 8.4], [-1.25, 10.92, 9.35], [-5.01, 8.74, 10.02], [1.25, 2.19, 10.66], [-2.51, 8.74, 11.38], [3.76, 2.18, 12.12], [0.0, 0.0, 12.85], [1.25, 2.18, 13.53], [-2.53, 8.72, 14.27], [3.72, 2.2, 14.96], [7.51, 4.36, 15.58], [1.07, 11.16, 16.31], [-2.04, 8.43, 18.02], [-1.24, 10.89, 17.71], [-4.77, 8.68, 18.22], [-1.24, 2.19, 6.58], [2.51, 4.37, 7.29], [3.77, 6.55, 7.79], [5.02, 4.36, 8.4], [6.27, 6.55, 9.35], [2.51, 4.37, 10.02], [3.76, 6.56, 10.66], [5.02, 4.37, 11.38], [-1.25, 2.18, 12.12], [2.51, 4.37, 12.85], [3.76, 6.57, 13.55], [5.02, 4.38, 14.21], [-1.19, 2.2, 14.95], [2.46, 4.37, 15.55], [1.46, 1.88, 16.5], [5.16, 4.33, 18.1], [-1.23, 2.31, 17.77], [2.59, 4.46, 18.17], [3.11, 6.07, 29.26], [1.97, 4.88, 27.1], [3.11, 6.07, 24.77], [1.96, 4.88, 22.42], [3.16, 6.14, 20.14], [0.14, 6.46, 29.26], [-1.0, 5.27, 27.1], [0.14, 6.47, 24.77], [-1.01, 5.28, 22.51], [0.17, 6.5, 20.38], [3.79, 3.29, 29.26], [2.65, 2.1, 27.1], [3.79, 3.29, 24.77], [2.64, 2.09, 22.49], [3.79, 3.32, 20.25], [0.83, 3.68, 29.26], [-0.31, 2.49, 27.1], [0.83, 3.69, 24.77], [-0.29, 2.53, 22.46], [0.75, 3.74, 20.03], [-2.14, 4.08, 29.26], [4.25, 7.26, 27.1], [-2.14, 4.08, 24.77], [4.24, 7.24, 22.51], [-2.22, 4.02, 20.27], [-0.54, 9.24, 29.26], [-1.68, 8.05, 27.1], [-0.54, 9.25, 24.77], [-1.7, 8.06, 22.47], [-0.55, 9.25, 20.17], [1.51, 0.9, 29.26], [-4.64, 8.45, 27.1], [1.51, 0.9, 24.77], [-4.65, 8.47, 22.43], [1.57, 1.06, 20.19], [6.07, 5.67, 29.26], [4.93, 4.48, 27.1], [6.07, 5.67, 24.77], [4.94, 4.48, 22.48], [6.15, 5.59, 20.26], [-2.82, 6.86, 29.26], [3.56, 10.04, 27.1], [-2.82, 6.86, 24.77], [3.56, 10.05, 22.48], [-2.84, 6.95, 20.2], [1.74, 11.63, 29.26], [0.6, 10.44, 27.1], [1.74, 11.63, 24.77], [0.59, 10.45, 22.46], [1.68, 11.49, 20.12], [2.42, 8.85, 29.26], [1.28, 7.66, 27.1], [2.42, 8.85, 24.77], [1.31, 7.68, 22.53], [2.42, 8.82, 20.2]], "relaxed_positions_A": [[1.27, 6.56, 6.58], [-2.5, 4.37, 7.29], [-1.24, 6.55, 7.79], [0.0, 4.36, 8.4], [1.25, 6.55, 9.35], [-2.51, 4.37, 10.02], [-1.26, 6.56, 10.66], [-0.0, 4.37, 11.38], [1.25, 6.55, 12.12], [-2.51, 4.37, 12.85], [-1.25, 6.56, 13.56], [0.02, 4.4, 14.23], [1.32, 6.62, 15.05], [-2.46, 4.34, 15.78], [3.93, 6.29, 16.33], [0.27, 4.14, 16.9], [1.23, 6.67, 17.82], [-1.16, 5.42, 18.5], [-3.75, 6.56, 6.58], [0.01, 8.74, 7.29], [1.26, 10.92, 7.79], [2.51, 8.73, 8.4], [3.76, 10.92, 9.35], [0.0, 8.74, 10.02], [1.25, 10.92, 10.66], [2.51, 8.74, 11.38], [-3.76, 6.55, 12.12], [0.0, 8.74, 12.85], [1.25, 10.91, 13.54], [2.52, 8.74, 14.33], [3.72, 10.89, 15.05], [-0.04, 8.76, 15.72], [-1.33, 6.65, 16.29], [3.75, 7.97, 18.1], [3.69, 10.57, 17.77], [1.1, 9.36, 18.06], [-1.24, 10.93, 6.58], [-5.01, 8.74, 7.29], [1.26, 2.18, 7.79], [-2.5, 8.73, 8.4], [-1.25, 10.92, 9.35], [-5.01, 8.74, 10.02], [1.25, 2.19, 10.66], [-2.51, 8.74, 11.38], [3.76, 2.18, 12.12], [0.0, 0.0, 12.85], [1.25, 2.18, 13.55], [-2.54, 8.72, 14.29], [3.73, 2.18, 14.99], [7.49, 4.36, 15.64], [1.16, 11.06, 16.32], [-2.01, 8.4, 18.07], [-1.25, 10.89, 17.74], [-4.73, 8.65, 18.3], [-1.24, 2.19, 6.58], [2.51, 4.37, 7.29], [3.77, 6.55, 7.79], [5.02, 4.36, 8.4], [6.27, 6.55, 9.35], [2.51, 4.37, 10.02], [3.76, 6.56, 10.66], [5.02, 4.37, 11.38], [-1.25, 2.18, 12.12], [2.51, 4.37, 12.85], [3.77, 6.57, 13.54], [5.02, 4.37, 14.23], [-1.22, 2.18, 14.99], [2.47, 4.35, 15.6], [1.42, 1.92, 16.55], [5.21, 4.32, 18.04], [-1.23, 2.33, 17.84], [2.58, 4.45, 18.22], [3.1, 6.08, 29.29], [1.97, 4.89, 27.12], [3.1, 6.08, 24.8], [1.96, 4.88, 22.5], [3.15, 6.15, 20.19], [0.14, 6.48, 29.29], [-1.0, 5.29, 27.12], [0.14, 6.48, 24.8], [-1.01, 5.27, 22.57], [0.17, 6.54, 20.44], [3.79, 3.3, 29.29], [2.65, 2.11, 27.12], [3.79, 3.3, 24.8], [2.65, 2.11, 22.55], [3.81, 3.33, 20.27], [0.82, 3.7, 29.29], [-0.31, 2.5, 27.12], [0.82, 3.7, 24.8], [-0.29, 2.53, 22.53], [0.73, 3.76, 20.11], [-2.14, 4.09, 29.29], [4.24, 7.27, 27.12], [-2.14, 4.1, 24.8], [4.24, 7.25, 22.58], [-2.22, 4.0, 20.33], [-0.54, 9.26, 29.29], [-1.68, 8.07, 27.12], [-0.54, 9.26, 24.8], [-1.7, 8.08, 22.54], [-0.56, 9.29, 20.21], [1.51, 0.91, 29.29], [-4.65, 8.46, 27.12], [1.51, 0.92, 24.8], [-4.64, 8.47, 22.51], [1.58, 1.08, 20.25], [6.07, 5.68, 29.29], [4.93, 4.49, 27.12], [6.07, 5.68, 24.8], [4.95, 4.48, 22.54], [6.17, 5.58, 20.29], [-2.82, 6.87, 29.29], [3.56, 10.05, 27.12], [-2.82, 6.88, 24.8], [3.56, 10.06, 22.54], [-2.84, 6.97, 20.25], [1.74, 11.64, 29.29], [0.6, 10.45, 27.12], [1.74, 11.64, 24.8], [0.6, 10.45, 22.54], [1.68, 11.49, 20.19], [2.42, 8.86, 29.29], [1.28, 7.67, 27.12], [2.42, 8.86, 24.8], [1.32, 7.68, 22.6], [2.42, 8.83, 20.25]], "largest_force_eV_per_A": 0.031}, "notes_on_the_results": {"warnings": ["The joined cell has rearranged, moving an atom of Ge in TiGe₂ by 1.7 Å, and another search could end elsewhere."]}, "run_times": ["structure search with the learned potential PET-MAD and D3 (127 atoms): 162 s on 16 vCPUs (Intel Xeon).", "r²SCAN+rVV10 relaxation of a slab in our DFT code, 3 runs (55 to 127 atoms): 71 to 248 s each on 16 vCPUs (AMD EPYC, Intel Xeon).", "r²SCAN+rVV10 single point of a slab in our DFT code, 3 runs (55 to 127 atoms): 74 to 469 s each on 16 vCPUs (AMD EPYC, Intel Xeon)."]}